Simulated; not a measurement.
{"formula": "Pd14PtTe", "space_group": "Amm2", "property": "Bader charges", "method": {"name": "r²SCAN, with Bader's analysis of the density", "program": "our DFT code", "known_error": "In our tests on over 100 crystals, our DFT code's and VASP's mean charges of an element differed by 0.01 e in the median, and by about 0.3 e at most, in perchlorates, where our DFT code's match a calculation with all the electrons."}, "notes": ["A Bader charge is not an oxidation state: in a salt it's usually smaller, and in an alloy it also counts how the atoms share the space.", "Our own script averages the atoms' charges, and gives any maximum of the density on a bond between two like atoms of a non-metal or metalloid to those atoms.", "Electrons between the atoms, as in an electride, count as an atom's unless the density has a maximum there.", "The values leave out spin–orbit coupling."], "caution": "The crystal's structure or ground state is in some doubt; see the notes after the results.", "values": {"mean_charges_e": {"Pd": -0.02, "Pt": -0.32, "Te": 0.57}, "mean_basin_volumes_Å3": {"Pd": 15.1, "Pt": 17.1, "Te": 17.1}}, "structure": {"cell": {"a": 9.131, "b": 5.595, "c": 9.619}, "sites": [["Pd", "2a", 0, 0, 0], ["Pd", "2a", 0, 0, 0.5], ["Pd", "4c", 0.2478, 0, 0.1671], ["Pd", "4c", 0.2483, 0, 0.6673], ["Pd", "4d", 0, 0.2498, 0.2497], ["Pd", "4e", 0.5, 0.2488, 0.0823], ["Pd", "8f", 0.248, 0.2489, 0.4173], ["Pt", "2b", 0.5, 0, 0.332], ["Te", "2b", 0.5, 0, 0.8302]], "relaxed_in": "r²SCAN", "starting_structure": "a calculated one from the Alexandria database"}, "ground_state": {"method": "r²SCAN", "program": "our DFT code", "energy_above_hull_meV_per_atom": 46, "magnetic_order": "ferromagnetic", "kind_of_order_is_decided_in_this_method": false}, "notes_on_the_results": {"notes": ["The remaining notes are on the crystal's structure and ground state.", "The magnetic order is undecided, since the lowest states are too close to rank with confidence. DFT often gives a metal weak moments that the real one lacks, so this one's may not be real."]}, "run_times": {"this_property": ["Our DFT code, r²SCAN single point with Bader charges (16 atoms, 960 k-points, spin-polarised): 5.9 min on 16 vCPUs (Intel Xeon)."]}}